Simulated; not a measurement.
{"formula": "Cr(NH3)4ICl2", "space_group": "C2/m", "property": "magnetic ordering temperature, exchange couplings and magnons", "method": {"name": "r²SCAN+U+rVV10 (U = 1 eV on Cr) fit to collinear orders' energies, with a classical Monte Carlo", "program": "The DFT code and UppASD 6.0.2", "known_error": "On oxides and fluorides with a U it was mostly too low, and came within a quarter of the measured ordering temperature for 7 of 9 in our first test but only 1 of 11 in a second, where it gave 0.1 to 2 times the measured one, and it was far too high for a ferromagnetic iodide."}, "notes": ["These values belong to the calculated collinear order, which may well not be the real one, and another order would have others.", "The couplings are from the energies of collinear orders, with the relaxed crystal held. 10 runs were made, in cells of up to 40 atoms. The k-meshes have 24 points.", "The Curie–Weiss temperature is much rougher than an ordering temperature, and can have the wrong sign where couplings compete.", "With the same couplings, quantum spins S would have mean-field and Curie–Weiss temperatures (S + 1)/S times as large as these classical ones.", "With a U the couplings and magnons may still be too strong. Classical spins order too low, which can hide that in the temperature.", "The values leave out spin–orbit coupling.", "The remaining notes are on the crystal's structure and ground state.", "In our tests on oxides, the gap in r²SCAN with a U missed measured ones by 0.5 eV on average, and was about as often too wide as too narrow.", "With spin–orbit coupling a gap in r²SCAN+U+rVV10 is usually too narrow, so it needn't be nearer the real one than the gap without.", "r²SCAN+U+rVV10 can choose the wrong magnetic order, or give one to a crystal that really has none."], "caution": "Some of these results are doubtful; see the notes after them.", "structure": {"cell": {"a": 9.803, "b": 8.453, "c": 5.906, "beta": 109.32}, "sites": [["Cr", "2a", 0, 0, 0], ["N", "8j", 0.1281, 0.1725, 0.2208], ["H", "8j", 0.0903, 0.203, 0.3561], ["H", "8j", 0.1369, 0.2751, 0.1359], ["H", "8j", 0.2319, 0.133, 0.2983], ["I", "2d", 0, 0.5, 0.5], ["Cl", "4i", 0.1604, 0, 0.7813]], "relaxed_in": "r²SCAN+U+rVV10 (U = 1 eV on Cr)", "starting_structure": "a calculated one from the Materials Project"}, "values": {"neel_temperature_K": null}, "ground_state": {"method": "r²SCAN+U+rVV10", "program": "dft", "energy_above_hull_meV_per_atom": 0, "magnetic_order": "antiferromagnetic", "kind_of_order_is_decided_in_this_method": false}, "notes_on_the_results": {"notes": ["The fit is too poor for any of the figures below to be given as a value. Such a misfit comes from couplings of more than two spins, from orbitals that are filled differently in different orders, or from longer couplings than could be fitted.", "They are fitted to E = −Σ J e·e over pairs of unit vectors, so a positive J favours parallel spins. There are 4 couplings, out to 8.5 Å, which take in those of longer bonds. Of the couplings, 2 are too small to tell from none, and taken as none. The fit misses the energies by 0.03 meV per spin, where those energies span 0.39 meV per spin. The spins are Cr 3.0 μB, by the orders' net moments.", "The chief couplings in meV, each with the first atom's number of such neighbours and how their spins lie: Cr–Cr −0.06 (2 at 5.91 Å, opposed), −0.06 (4 at 6.47 Å, opposed).", "All of one atom's couplings add up to: Cr +0.36 meV. In such a sum each counts as positive where it favours this order. In the model, parallel spins lie 0.36 meV per spin above this order, with the structure held.", "In the model this order is stable against every small turn, so no spiral, canting or other order lies lower.", "In a classical Monte Carlo (UppASD) it orders at 1.0 K, against 1.4 K in mean field. The Curie–Weiss temperature is −1.4 K for these classical spins.", "Magnons, by UppASD's linear spin-wave theory without anisotropy: their band is 0.24 meV wide, and long waves travel at 0.16 km/s in the fastest direction and 0.11 in the slowest.", "The remaining notes are on the crystal's structure and ground state.", "The magnetic order is undecided, since the lowest states are too close to rank with confidence.", "The gap depends on the order: in r²SCAN+U+rVV10 and on the same k-points, another state, with a net moment of 3.0 μB per formula unit, has a gap that is 0.11 eV narrower."]}, "run_times": {"this_property": ["r²SCAN+U+rVV10 single point, 10 runs (40 atoms, 24 k-points, spin-polarised): 7 to 14 s each on 16 vCPUs (AMD EPYC), summing to 93 s.", "UppASD, classical Heisenberg Monte Carlo temperature scan with the model's ground state and spin waves (2 spins and 6 couplings per cell, supercells of some thousands of spins): 17 s on 16 vCPUs (Intel Xeon).", "Together these used 29 vCPU-minutes."]}}